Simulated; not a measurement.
{"property": "core-level binding energies and their shifts (XPS)", "surface": "Si₀.₅Ge₀.₅(100), with OH on each dimer's Si and H on its Ge, on alternate sides of the row", "species": "Hf(NMe2)4 (tetrakis(dimethylamido)hafnium), after a reaction on the surface. It has become C8H25HfN4 (with H from the slab, bonded to the surface's O). Within the slab 1 O–H bond opened.", "structure_from": "r²SCAN+rVV10 in our DFT code relaxed it, after a search with a learned potential. That search was for the whole adsorbate and met this product on the way, so other products may lie lower, and the barrier to it wasn't calculated. In that functional it lies at -2.48 eV from the clean slab and the free adsorbate.", "series": ["Core levels of the products of the adsorption of compounds of Hf on Si₀.₅Ge₀.₅(100), with OH on each dimer's Si and H on its Ge, on alternate sides of the row, changing the ligands", "Core levels of the products of the adsorption of the compounds M(NMe2)4 on Si₀.₅Ge₀.₅(100), with OH on each dimer's Si and H on its Ge, on alternate sides of the row, changing the central atom M", "Core levels of the products of the adsorption of Hf(NMe2)4 on Si₀.₅Ge₀.₅(100), changing how the surface is ended"], "slab": "The slab was cut from the bulk crystal, with 7 atomic layers and an H-capped back. The lowest 2 layers and their H are held. The best arrangements from annealing with the learned potential PET-MAD-S were at most 0.01 eV lower in DFT. Here its cell has 28 Si, 28 Ge, 48 H, 4 O, Hf, 8 C and 4 N in all, on 1.22 nm², which makes 0.82 of the added species per nm². The alloy is one random arrangement, with each layer half Ge and every dimer Si–Ge, whereas Ge gathers at a real face.", "definition": "A binding energy is the energy that takes one electron out of that atom's core shell, with the other electrons relaxed and the nuclei held, as in the main line of an X-ray photoelectron spectrum (XPS). It counts from the clean face's vacuum level, with the substrate's own lines held where they are on the clean face, as spectra are aligned in practice. A measured spectrum counts from the sample's Fermi level, and so lies several eV lower, so it's the distances between the lines here, the substrate's included, that compare with one. A shift is this line less the other, so that a positive one is a higher binding energy. Its initial-state part is the change in the depth of the shell's Kohn–Sham level without a hole, and its final-state part is the rest, which is negative where the hole is better screened. Satellites, multiplets and vibrations are left out.", "method": "Plane-wave PAW DFT in VASP 6.6.1, in r²SCAN, HSE06 and PBEsol, all on that one structure, with a cutoff of 450 eV, real-space projectors, Gaussian smearing of 0.05 eV, a shifted 2×2 mesh, and the Coulomb kernel cut off across the vacuum. The PAW files are Si_GW, Ge_d, H, O, Hf_sv_GW, C and N_GW. Each energy is the difference of two self-consistent total energies, with and without the hole (ΔSCF). The hole is spherical and has no spin, and the rest of the core is frozen. The runs have no spin. The electron leaves the slab. Our own classical correction turns the thin slab, with a hole in every cell, into a thick solid with one hole. It treats the hole as a charge in a layered dielectric (after Komsa and Pasquarello, Phys. Rev. Lett. 110, 095505, 2013), whose permittivity is the slab's own answer to a field in r²SCAN. With a hole the bands' fillings are held, with few or no empty bands, so VASP's warnings of too few bands and of their order are expected. The energy is minimised until a step gains under 3 meV, or for at most 16 steps (twice, if those still gain over 30), in PBEsol from the ground state's orbitals, and then in each other functional from the last one's. That aims at the state which grows out of the ground state, though where the hole pulls an empty level down, electrons can drift into it. Ge's 3d shell is in the valence, so a hole in its 3p shell stands in for one in 3d. HSE06 took one point of that mesh, plus r²SCAN's change from there to the whole mesh. Charges are Bader's, from critic2, and count the hole's own. They're only a rough guide to a shift, since a hole makes its atom's basin swell, and the border between two atoms of one element moves easily. So a species' gain of Bader electrons overstates what the hole draws from the slab, most of all where its atom is bonded to the surface. A bond here is a distance within about 0.4 Å of the sum of two covalent radii.", "scale": "The calculation gives only differences, so each functional is made to match one measured line of each element, which no shift depends on: Hf 4f7/2 at 14.2 eV from the Fermi level in hafnium (as given by the X-Ray Data Booklet), with HSE06 made to match r²SCAN on HfCl4 gas instead; N 1s at 405.52 eV in NH3 gas (as given by Jana and Herbert, 2023); C 1s at 290.84 eV in CH4 gas (as given by Wang and Chong, 2025); O 1s at 539.9 eV in H2O gas (as given by Ozaki et al., 2016); Ge 3d5/2 at 36.85 eV in GeH4 gas (our estimate from the unresolved doublet's 36.9 eV in Perry and Jolly, 1973, on a later calibration); Si 2p3/2 at 107.1 eV in SiH4 gas (our estimate from the 107.3 eV that Ozaki et al., 2016 give for Si 2p, which we take for the doublet's centre). ", "known_errors": "Our lab check was on bare and ended faces of Si, Ge, diamond and SiC, small organic molecules on Si and Ge, and bare III–V faces. r²SCAN missed 31 measured shifts between two lines of one element in one sample by 0.12 eV on average, or 25% of their mean size (HSE06 by 0.12 eV and PBEsol by 0.14 eV), and by 0.6 at most, and had the right sign in 24 of the 25 of 0.2 eV or more. It missed 6 distances between lines of unlike elements by 0.17 eV on average, or 0.06% (HSE06 by 0.16 eV and PBEsol by 0.24 eV), and by 0.3 at most. In a change of those from one species or surface to another it missed by 0.23 eV, or 25% of the changes' mean size. That met our own marks. It had no case like this one, with such a species on this sort of substrate, so these values' errors may be larger. A transition metal's own line in a compound is less sure: r²SCAN missed 6 measured shifts of Ti, Cr, Fe and Co between gases by 0.45 eV on average, or 18% (HSE06 by 0.30 eV). The scale of Hf is set in a metallic crystal, and carries over to other materials less well. On such scales r²SCAN's binding energies of gases were off from measurements by -0.1 to +0.1 eV for Sn, -1.2 to -0.3 eV for Ti, -1.1 to -0.3 eV for Cr, +0.3 to +0.4 eV for Fe and +0.2 to +0.9 eV for Co (at most 0.3%), and no other element was tested. A distance between such a line and another element's has that error too, and shifts between like compounds should be surer. On the molecules by which we chose the PAW files, r²SCAN's shifts differed on average from those of all-electron PySCF, whose whole core relaxes, by 0.04 eV for Hf (2%; 3 molecules; 0.25 eV in the final-state part alone), 0.04 eV for N (1%; 8 molecules; 0.02 eV in the final-state part alone), 0.05 eV for C (1%; 10 molecules; 0.03 eV in the final-state part alone), 0.03 eV for O (2%; 8 molecules; 0.05 eV in the final-state part alone), 0.04 eV for Ge (1%; 5 molecules; 0.10 eV in the final-state part alone) and 0.18 eV for Si (7%; 6 molecules; 0.11 eV in the final-state part alone). In tests on a few insulators and semiconductors, a line moved by 0.03 eV on average and 0.16 at most with the holes twice as far apart, at the same coverage (21 holes, in PBEsol); by 0.03 eV on average and 0.10 at most with a thicker slab (9 holes, in PBEsol); by 0.01 eV on average and 0.08 at most with a finer k-mesh (15 holes, in PBEsol); by 0.03 eV on average and 0.13 at most with a cutoff of 600 eV and exact projectors (9 holes, in r²SCAN). Between our thin slabs of one compound, the distance of the substrate's own lines from each other varies by up to about 0.4 eV (0.7 in SrTiO₃). No shift of a surface species from a free molecule was checked against measurements, and such a one also has the error of the face's vacuum level. The lines are for this coverage, and include the field of the species in the other cells. In three PBEsol tests outside metals, a quarter of the coverage moved a line by 0.14 to 0.37 eV, or 14 to 27% of the species' change to the vacuum level. A line also depends on its structure: bonds 0.02 Å shorter moved one molecule's Hf 4f by 0.22 eV.", "substrate": {"about": "Its own lines are of a hole on one atom near the clean slab's middle, which is only 6 Å under its outermost atoms, moved by their initial-state shifts to the mean of that element's atoms there.", "binding_energy_eV": {"Si 2p3/2": {"r²SCAN": 103.64, "HSE06": 103.74, "PBEsol": 103.76}, "Ge 3d5/2": {"r²SCAN": 33.32, "HSE06": 33.42, "PBEsol": 33.37}}, "standard_deviation_of_those_atoms'_levels_in_r²SCAN_eV": {"Si": 0.15, "Ge": 0.1}, "electronic_permittivity_in_the_slab's_middle_in_r²SCAN": 12.4, "change_of_the_vacuum_level_from_the_clean_face's_in_r²SCAN_eV": -0.32}, "lines": [{"line": "Hf 4f7/2", "atom": "Hf1", "which_is": "Hf in C8H25HfN4, bonded to 4 N, and to O of the surface", "atoms_like_it_with_itself": 1, "bond_lengths_ang": {"N": [2.04, 2.04, 2.13, 2.49], "surface O": [1.98]}, "height_over_the_clean_face's_outermost_heavy_atom_ang": 1.9, "binding_energy_eV": {"r²SCAN": 19.78, "HSE06": 19.79, "PBEsol": 19.46}, "shifts": [{"from": "free Hf(NMe2)4's Hf bonded to 4 N", "eV": {"r²SCAN": -0.41, "HSE06": -0.4, "PBEsol": -0.46}, "initial-state_part_in_r²SCAN_eV": 0.66, "final-state_part_in_r²SCAN_eV": -1.07}], "in_r²SCAN": {"bader_charge_without_and_with_the_hole_e": [2.43, 2.45], "species'_gain_of_bader_electrons_with_the_hole": 0.23, "correction_for_the_hole's_images_already_included_eV": 3.22}}, {"line": "N 1s", "atom": "N2", "which_is": "N in C8H25HfN4, bonded to H, 2 C and Hf", "atoms_like_it_with_itself": 1, "bond_lengths_ang": {"H": [1.02], "C": [1.47, 1.47], "Hf": [2.49]}, "height_over_the_clean_face's_outermost_heavy_atom_ang": 1.8, "binding_energy_eV": {"r²SCAN": 404.2, "HSE06": 404.28, "PBEsol": 404.23}, "shifts": [{"from": "free Hf(NMe2)4's N bonded to 2 C and Hf", "eV": {"r²SCAN": 1.24, "HSE06": 1.28, "PBEsol": 1.1}, "initial-state_part_in_r²SCAN_eV": 1.79, "final-state_part_in_r²SCAN_eV": -0.55}], "in_r²SCAN": {"bader_charge_without_and_with_the_hole_e": [-1.17, -1.2], "species'_gain_of_bader_electrons_with_the_hole": 0.1, "correction_for_the_hole's_images_already_included_eV": 3.17}}, {"line": "C 1s", "atom": "C3", "which_is": "C in C8H25HfN4, bonded to 3 H and N", "atoms_like_it_with_itself": 2, "bond_lengths_ang": {"H": [1.09, 1.1, 1.1], "N": [1.46]}, "height_over_the_clean_face's_outermost_heavy_atom_ang": 2.7, "binding_energy_eV": {"r²SCAN": 289.59, "HSE06": 289.61, "PBEsol": 289.57}, "shifts": [{"from": "free Hf(NMe2)4's C bonded to 3 H and N (the mean of 8 such atoms, at 290.92 eV in r²SCAN, which lie from 290.85 to 290.98)", "eV": {"r²SCAN": -1.33, "HSE06": -1.33, "PBEsol": -1.33}, "initial-state_part_in_r²SCAN_eV": -0.19, "final-state_part_in_r²SCAN_eV": -1.14}], "in_r²SCAN": {"bader_charge_without_and_with_the_hole_e": [0.35, -0.77], "species'_gain_of_bader_electrons_with_the_hole": 0.1, "range_of_the_like_atoms'_initial-state_shifts_from_this_one_eV": [0.0, 0.08], "correction_for_the_hole's_images_already_included_eV": 3.28}}, {"line": "C 1s", "atom": "C4", "which_is": "C in C8H25HfN4, bonded to 3 H and N", "atoms_like_it_with_itself": 6, "bond_lengths_ang": {"H": [1.09, 1.1, 1.1], "N": [1.44]}, "height_over_the_clean_face's_outermost_heavy_atom_ang": 4.2, "binding_energy_eV": {"r²SCAN": 290.24, "HSE06": 290.27, "PBEsol": 290.21}, "shifts": [{"from": "free Hf(NMe2)4's C bonded to 3 H and N (the mean of 8 such atoms, at 290.92 eV in r²SCAN, which lie from 290.85 to 290.98)", "eV": {"r²SCAN": -0.67, "HSE06": -0.67, "PBEsol": -0.68}, "initial-state_part_in_r²SCAN_eV": 0.31, "final-state_part_in_r²SCAN_eV": -0.98}], "in_r²SCAN": {"bader_charge_without_and_with_the_hole_e": [0.47, -0.74], "species'_gain_of_bader_electrons_with_the_hole": 0.11, "range_of_the_like_atoms'_initial-state_shifts_from_this_one_eV": [-0.02, 0.19], "correction_for_the_hole's_images_already_included_eV": 3.48}}, {"line": "N 1s", "atom": "N5", "which_is": "N in C8H25HfN4, bonded to 2 C and Hf", "atoms_like_it_with_itself": 3, "bond_lengths_ang": {"C": [1.44, 1.45], "Hf": [2.04]}, "height_over_the_clean_face's_outermost_heavy_atom_ang": 2.8, "binding_energy_eV": {"r²SCAN": 402.1, "HSE06": 402.13, "PBEsol": 402.26}, "shifts": [{"from": "free Hf(NMe2)4's N bonded to 2 C and Hf", "eV": {"r²SCAN": -0.86, "HSE06": -0.87, "PBEsol": -0.87}, "initial-state_part_in_r²SCAN_eV": 0.18, "final-state_part_in_r²SCAN_eV": -1.04}], "in_r²SCAN": {"bader_charge_without_and_with_the_hole_e": [-1.3, -1.21], "species'_gain_of_bader_electrons_with_the_hole": 0.13, "range_of_the_like_atoms'_initial-state_shifts_from_this_one_eV": [-0.2, 0.15], "correction_for_the_hole's_images_already_included_eV": 3.3}}, {"line": "O 1s", "atom": "O6", "which_is": "surface O bonded to Si, and to Hf of the species", "atoms_like_it_with_itself": 1, "bond_lengths_ang": {"Si": [1.62], "species Hf": [1.98]}, "height_over_the_clean_face's_outermost_heavy_atom_ang": 0.0, "binding_energy_eV": {"r²SCAN": 534.82, "HSE06": 534.78, "PBEsol": 534.88}, "in_r²SCAN": {"bader_charge_without_and_with_the_hole_e": [-1.49, -0.88], "correction_for_the_hole's_images_already_included_eV": 2.91}}], "agreement_of_the_functionals": {"shifts_whose_sign_they_agree_on": 5, "shifts_whose_sign_they_disagree_on": 0, "their_mean_span": "0.05 eV, or 6% of the shifts' mean size"}, "clean_face's_top_atoms'_binding_energies_in_r²SCAN_eV": ["O bonded to H and Si, 0.0 Å deep: 536.54"], "structure": {"about": "In Å, with z along the outward normal. The atoms with lines are numbered, and the rest of the species and the slab's nearest atoms follow.", "cell_ang": [[11.067, 0.0, 0.0], [0.0, 11.067, 0.0], [0.0, 0.0, 26.0]], "atoms": ["Hf1 0.00 0.00 0.00", "N2 2.44 0.48 -0.16", "C3 -2.96 0.86 0.76", "C4 -0.34 2.21 2.21", "N5 0.03 1.85 0.87", "O6 0.34 -0.20 -1.94", "H 2.49 1.35 -0.69", "C 0.31 -1.92 2.44", "N 0.50 -1.68 1.03", "C 0.88 -2.89 0.32", "H -0.44 -2.71 2.62", "H 1.24 -2.24 2.94", "H -0.04 -1.01 2.94", "H 1.84 -3.30 0.68", "H 0.99 -2.69 -0.75", "H 0.13 -3.68 0.44", "N -2.10 -0.21 0.26", "C -2.67 -1.50 0.65", "H -3.01 0.86 1.86", "H -2.60 1.83 0.43", "H -4.00 0.75 0.40", "H -2.04 -2.32 0.31", "H -3.68 -1.65 0.24", "H -2.76 -1.58 1.75", "C 0.46 2.99 0.10", "H -0.70 1.33 2.76", "H -1.14 2.96 2.23", "H 0.51 2.63 2.78", "H 0.65 2.72 -0.95", "H -0.31 3.78 0.06", "H 1.38 3.45 0.49", "C 3.04 0.74 1.16", "C 3.24 -0.52 -0.89", "H 2.49 1.54 1.66", "H 2.95 -0.17 1.76", "H 4.10 1.01 1.09", "H 2.80 -0.68 -1.87", "H 4.28 -0.20 -1.01", "H 3.22 -1.45 -0.34", "Si 0.18 0.26 -3.48", "H -3.53 -0.17 -1.38", "H 3.46 2.86 -1.97", "H -1.97 -2.75 -2.09", "H 3.66 7.85 -2.03", "H 1.46 6.07 -1.54", "O -4.36 -0.25 -1.90", "H -1.92 2.32 -2.05", "O 0.88 5.43 -1.96", "Ge -1.50 2.03 -3.51", "Si -0.63 -1.48 -4.82", "Ge 3.04 3.16 -3.43", "Ge 2.09 1.23 -4.60", "Si 1.33 4.94 -3.48", "Ge 4.10 7.57 -3.48"]}, "run_times": ["the ground state of a slab in VASP, in PBEsol and then r²SCAN, with its answer to a field (121 atoms): 1,170 s on 16 vCPUs (Intel Xeon).", "the ground state of a slab in VASP, in PBEsol and then r²SCAN and then HSE06 (121 atoms): 2,106 s on 16 vCPUs (AMD EPYC).", "a core hole of a slab in VASP, in PBEsol and then r²SCAN, 6 runs (121 atoms): 531 to 988 s each on 16 vCPUs (AMD EPYC, Intel Xeon).", "a core hole of a slab in VASP, in PBEsol and then r²SCAN and then HSE06, 6 runs (121 atoms): 1,589 to 2,052 s each on 16 vCPUs (AMD EPYC, Intel Xeon)."]}